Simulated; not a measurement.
{"formula": "Ta2Al", "space_group": "P4_2/mnm", "property": "relaxed structure and ground state", "method": {"name": "LDA", "program": "dft", "in_general": "The crystal is relaxed with density functional theory in a plane-wave PAW code, using LDA, the local density approximation, with spin. DFT starts from a learned potential's guess (PET-MAD or PET-OMat) where that lies near the starting structure, and from the starting structure too where the guess goes far. A few collinear magnetic orders are tried wherever a moment survives, and the relaxation keeps the starting symmetry unless such an order lowers it. All this is at 0 K, for perfectly ordered crystals, without zero-point energy, spin–orbit coupling, a Hubbard U or long-range dispersion forces.", "caveats": ["Its PAW files were made for PBE, and in tests two programs' LDA formation energies typically differed by 0.01 eV per atom, and by 0.02 in oxides."]}, "values": {"volume_Å3_per_atom": 16.3, "density_g_per_cm3": 13.21, "formation_energy_eV_per_atom": -0.243, "band_gap_eV": 0.0, "magnetic_order": "none"}, "structure": {"cell": {"a": 9.775, "c": 5.117}, "sites": [["Ta", "4f", 0.3972, 0.3972, 0], ["Ta", "8i", 0.129, 0.4643, 0], ["Ta", "8j", 0.1815, 0.1815, 0.2519], ["Al", "2a", 0, 0, 0], ["Al", "8i", 0.0665, 0.7375, 0]], "relaxed_in": "LDA", "starting_structure": "a calculated one from the Materials Project", "before_relaxation": {"space_group": "P4_2/mnm", "cell": {"a": 9.905, "c": 5.195}, "sites": [["Ta", "4f", 0.398, 0.398, 0], ["Ta", "8i", 0.1292, 0.4642, 0], ["Ta", "8j", 0.1814, 0.1814, 0.2518], ["Al", "2a", 0, 0, 0], ["Al", "8i", 0.0664, 0.7376, 0]]}}, "notes_on_the_results": {"notes": ["Relaxed Ta₂Al: space group P4_2/mnm, 30 atoms in the primitive cell, 16.30 Å³ per atom, 13.21 g/cm³", "Neighbours: Ta1 has 9 Ta at 2.70 to 3.25 Å and 6 Al (2 at 2.93 and 4 at 3.02 Å). Ta2 has 10 Ta (2 at 2.62 to 2.70 and 8 at 3.09 to 3.16 Å) and 4 Al (1 at 2.74, 1 at 2.75 and 2 at 2.79 Å). Ta3 has 9 Ta (2 at 2.54 to 2.58 and 7 at 3.09 to 3.25 Å) and 5 Al (3 at 2.82 and 2 at 2.86 Å). Al1 has 4 Al at 2.65 Å and 8 Ta (4 at 2.82 and 4 at 2.93 Å) [icosahedron]. Al2 has 2 Al at 2.65 and 2.71 Å and 10 Ta at 2.74 to 3.02 Å [icosahedron].", "Formation energy: −0.243 eV per atom, from bcc Ta (space group Im-3m) and fcc Al (space group Fm-3m).", "Magnetism: no moments. No lower state came from starting with parallel spins.", "Band gap (LDA): none, so it is a metal. The density of states at the Fermi level, averaged over about 0.1 eV, is 0.54 per eV per atom."]}, "run_times": {"this_calculation": ["The learned potential PET-MAD, first guess at the structure, which DFT may not use (30 atoms): 12 s on 4 vCPUs (Intel Xeon).", "LDA single point, 4 runs (30 atoms): from 25 s (72 k-points, light settings) to 48 s (72 k-points, spin-polarised, light settings) on 4 vCPUs (Intel Xeon), summing to 2.3 min.", "LDA single point (30 atoms, 180 k-points): 17 s on 16 vCPUs (AMD EPYC).", "LDA relaxation (30 atoms, 80 k-points, 5 steps): 12 s on 16 vCPUs (AMD EPYC).", "LDA single point with band energies (30 atoms, 90 k-points, bands at 72 k-points): 26 s on 16 vCPUs (Intel Xeon).", "Together these used 25 vCPU-minutes."]}}